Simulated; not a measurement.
{"material": "amorphous SiO₂/largely crystalline HfO₂ with an oxide layer of 75% Y and 25% Gd", "family": "dipole layers between amorphous silica and largely crystalline hafnia", "design": {"dopant": "Y", "codopant": "Gd", "share": 25}, "added_cations_1e14_per_cm2": {"Gd": 1.81, "Y": 5.44}, "method": "Learned potentials made this structure. NEP89 quenched the two films, and PET-MAD relaxed them, and then, with every mass set to 25 u, melted the middle of the stack at 5000 K, held it at 3200 K for 4.5 ps, cooled it to 1400 K in 9 ps and then to 100 K, and relaxed it. r²SCAN in VASP at 420 eV (PAW, Γ point, dipole correction) then relaxed it for up to 12 steps, towards 0.12 eV/Å. Atoms tagged 0 stayed where the potentials put them, and those tagged 2 moved as one body. A threshold shift is the vacuum step of a blank, which is the same stack with a layer of HfO₂, less this stack's. The learned potential is poor for open 4f shells, so it melted Y in place of Gd, and only the DFT relaxation tells the two apart. There Gd is trivalent, with its 4f electrons held in the core, so their levels are left out of the gap. Our DFT code has no PAW file of Eu, Gd or Yb with 4f in the core, so VASP calculated these cells. The undoped ones are our DFT code's.", "check_against_measurements": "This method missed its check: for six elements, differences between mean shifts were 0.32 V off, where 0.25 was allowed and predicting no change gives 0.44. That supports a large change's direction, and not its size. The other quantities are unchecked. Measured with Gd alone, in other stacks: about −0.35 V from a cap of unknown dose, though +0.11 V without the gate's silicon overlayer (Caraveo-Frescas et al., Applied Physics Letters, 2012). Measured with Y alone, in other stacks: −0.14 V for 0.1 nm of its oxide, and −0.22 V for 0.7 nm (Zheng et al., IEEE Transactions on Electron Devices, 2022).", "limits": "There is no silicon channel, gate metal or fixed charge, and the layer was put at the interface by hand. The potentials have no explicit long-range electrostatics. PET-MAD's energies favour large dipoles more than r²SCAN's do, so it probably exaggerates differences between layers. The slab's free faces can set its gap. The melt's height is fixed by an assumed volume for each oxide, which the added thickness mostly repeats.", "note": "This is one small glass. Its step scatters from glass to glass by 0.6 to 1.2 V, depending on the layer, so only the mean of many is a prediction. A state's shares are of its weight inside VASP's PAW spheres, and another division would give other shares.", "zero_of_the_shifts": "The blank only adds HfO₂ to HfO₂, which should shift nothing, yet its vacuum step lies 0.26 ± 0.05 V from that of the stack with no layer, for an unknown cause. So the zero of these shifts is unsure by about that much, and those from the blank were mostly more negative than the measured ones.", "threshold_shift_of_all_cells_V": {"mean": -0.417, "standard_error": 0.066, "cells": 128, "mean_from_the_stack_with_no_layer": -0.152}, "r2SCAN": {"vacuum_step_hafnia_less_silica_eV": -0.2, "slab_gap_eV": 4.225, "highest_filled_state_shares": {"O": 0.95, "Si": 0.0, "Hf": 0.05, "Y": 0.0, "Gd": 0.0}, "lowest_empty_state_shares": {"O": 0.51, "Si": 0.25, "Hf": 0.03, "Y": 0.18, "Gd": 0.04}, "threshold_shift_V": -1.345, "largest_force_left_eV_per_angstrom": 0.259, "dopants": {"Gd": {"effective_coordination_number": 5.6, "oxygen_bond_angstrom": 2.353, "share_of_its_oxygens_on_Si": 0.58, "share_of_its_oxygens_on_Hf": 0.42}, "Y": {"effective_coordination_number": 5.05, "oxygen_bond_angstrom": 2.254, "share_of_its_oxygens_on_Si": 0.52, "share_of_its_oxygens_on_Hf": 0.55}}, "Si_O_Si_bridges": 42, "oxygens_on_one_Si": 13, "O_O_bonds": 0}, "structure_from_the_learned_potentials": {"cell_angstrom": [10.5, 10.5, 29.0], "elements": "O Si Si Si O O O Si O O O O O O O Si O O Si Si O O Si O O Si O O Si O Si O Si O Si O O O Si O O O O O Si Si O O O Si O O O O Si O O Si O O O O O Si O Si O Si Si Si O O O O O Hf O Hf O O Hf Hf Hf Hf Hf O O O Hf O O O O Hf O Hf O O O O O O O O O O O O O Hf O Hf Hf O Hf Hf O O O O Hf Hf O O O Hf O O Hf O Hf Hf Hf O O O Hf O O O O Hf O O Y O O O O O O O Gd O Y O Y O O Gd Y Y Y O", "tags": "11101010011010101100010010001110100001111110111101101010100001010011101011112111111121212122222122121222122212212221111121112221112222112212212111111111111111111111", "positions_angstrom": [[9.37, 1.023, 11.624], [5.912, 8.329, 10.028], [2.96, 8.576, 10.338], [6.634, 8.382, 7.323], [8.628, 6.901, 12.429], [3.826, 2.789, 8.637], [8.729, 9.37, 13.072], [9.465, 2.589, 8.09], [0.504, 2.255, 7.626], [0.474, 7.816, 12.976], [1.626, 7.952, 9.662], [0.215, 10.23, 7.584], [6.111, 9.116, 11.412], [9.564, 5.928, 5.903], [3.062, 10.164, 10.606], [0.152, 10.073, 5.948], [8.392, 1.803, 16.481], [8.363, 7.286, 16.492], [8.408, 1.641, 5.654], [4.251, 2.934, 7.098], [5.741, 6.997, 7.324], [5.3, 6.533, 13.414], [5.97, 5.375, 7.245], [7.142, 5.053, 6.182], [10.098, 5.464, 18.299], [5.689, 0.572, 5.916], [8.088, 7.968, 6.779], [10.138, 7.206, 8.213], [10.397, 1.866, 10.776], [1.298, 3.857, 14.348], [6.396, 5.152, 10.242], [8.391, 1.663, 7.288], [4.448, 2.78, 10.164], [6.766, 9.087, 8.765], [2.854, 0.858, 5.961], [1.548, 0.157, 5.289], [4.211, 0.313, 5.246], [0.967, 1.021, 9.818], [0.072, 7.437, 9.73], [6.276, 6.757, 10.31], [5.328, 1.373, 10.511], [7.46, 1.351, 14.117], [5.193, 4.133, 10.708], [4.683, 4.481, 6.798], [9.518, 8.285, 12.274], [1.957, 7.097, 12.876], [2.953, 7.866, 11.822], [9.424, 2.619, 9.689], [3.076, 2.492, 6.036], [5.743, 5.959, 14.823], [10.203, 6.015, 10.501], [6.43, 4.784, 8.681], [9.783, 8.524, 10.668], [9.149, 4.119, 7.694], [9.068, 5.569, 11.603], [2.651, 0.53, 7.571], [1.792, 5.508, 12.482], [9.586, 7.378, 6.68], [9.504, 0.503, 5.255], [8.792, 3.213, 5.255], [6.974, 1.133, 5.065], [3.273, 2.281, 11.196], [6.045, 9.573, 6.41], [3.966, 0.783, 11.398], [5.433, 1.809, 6.952], [8.686, 4.574, 6.2], [0.736, 2.976, 11.706], [8.511, 0.784, 15.164], [0.864, 4.162, 12.797], [1.196, 0.878, 8.205], [7.786, 4.788, 11.018], [10.424, 8.464, 5.783], [8.379, 5.107, 20.064], [0.955, 6.532, 16.199], [1.451, 2.625, 20.268], [8.437, 6.573, 18.51], [10.184, 1.216, 22.12], [3.155, 3.992, 19.759], [4.979, 2.563, 20.296], [8.49, 7.825, 20.195], [4.928, 1.256, 18.733], [10.202, 4.04, 19.79], [10.199, 9.228, 19.827], [6.64, 9.207, 19.854], [6.684, 4.995, 23.508], [5.501, 7.092, 16.042], [4.936, 8.947, 23.873], [10.092, 0.86, 14.807], [4.936, 7.579, 22.402], [3.272, 2.566, 18.342], [3.18, 3.744, 21.923], [6.684, 6.462, 22.114], [10.188, 3.744, 21.926], [10.184, 4.993, 23.511], [3.182, 1.215, 22.117], [8.426, 1.324, 18.554], [4.931, 3.698, 23.873], [1.437, 8.943, 23.874], [3.026, 7.874, 18.202], [10.183, 6.463, 22.118], [5.009, 10.385, 20.17], [1.436, 3.697, 23.885], [1.433, 0.886, 23.935], [8.434, 0.89, 23.934], [3.321, 0.067, 18.34], [8.431, 6.141, 23.932], [6.691, 3.742, 21.925], [4.935, 0.888, 23.927], [8.437, 2.579, 20.166], [4.935, 2.329, 22.402], [6.692, 8.992, 21.919], [1.586, 1.281, 18.618], [1.434, 7.578, 22.4], [1.433, 6.14, 23.932], [8.435, 7.58, 22.4], [1.365, 6.598, 18.322], [4.894, 4.679, 15.438], [1.387, 7.821, 20.233], [4.894, 7.855, 20.231], [1.489, 5.142, 19.876], [10.184, 10.24, 23.506], [3.183, 9.113, 19.8], [6.593, 2.576, 18.244], [9.224, 4.233, 15.921], [3.186, 6.464, 22.118], [6.687, 10.244, 23.504], [10.186, 8.993, 21.919], [6.919, 5.193, 17.984], [6.677, 4.002, 19.776], [6.669, 7.882, 18.337], [1.434, 2.331, 22.409], [8.436, 2.333, 22.407], [3.183, 10.24, 23.504], [8.439, 3.698, 23.884], [10.306, 2.663, 18.259], [2.949, 5.283, 17.723], [3.183, 4.992, 23.509], [6.688, 1.214, 22.115], [4.903, 5.037, 19.79], [4.936, 6.14, 23.935], [8.438, 8.947, 23.876], [6.884, 8.726, 16.417], [3.184, 8.992, 21.918], [10.132, 0.139, 18.238], [0.158, 2.63, 15.938], [4.371, 0.259, 12.823], [4.328, 8.214, 9.569], [8.531, 9.826, 15.926], [9.809, 4.756, 12.833], [1.442, 10.338, 20.03], [2.762, 7.307, 14.244], [1.44, 0.95, 16.631], [2.714, 5.421, 15.482], [6.056, 9.389, 14.815], [9.393, 6.077, 15.016], [6.573, 10.463, 18.013], [0.235, 9.647, 16.361], [7.265, 5.416, 14.778], [8.357, 10.362, 19.973], [7.138, 3.747, 16.215], [4.846, 6.55, 18.212], [4.754, 8.606, 13.383], [7.42, 0.362, 12.199], [10.328, 8.1, 18.151]]}, "structure_after_r2SCAN": {"cell_angstrom": [10.5, 10.5, 29.0], "elements": "O Si Si Si O O O Si O O O O O O O Si O O Si Si O O Si O O Si O O Si O Si O Si O Si O O O Si O O O O O Si Si O O O Si O O O O Si O O Si O O O O O Si O Si O Si Si Si O O O O O Hf O Hf O O Hf Hf Hf Hf Hf O O O Hf O O O O Hf O Hf O O O O O O O O O O O O O Hf O Hf Hf O Hf Hf O O O O Hf Hf O O O Hf O O Hf O Hf Hf Hf O O O Hf O O O O Hf O O Y O O O O O O O Gd O Y O Y O O Gd Y Y Y O", "tags": "11101010011010101100010010001110100001111110111101101010100001010011101011112111111121212122222122121222122212212221111121112221112222112212212111111111111111111111", "positions_angstrom": [[9.396, 1.049, 11.654], [5.948, 8.275, 10.016], [2.988, 8.529, 10.342], [6.634, 8.382, 7.323], [8.676, 6.852, 12.378], [3.826, 2.789, 8.637], [8.665, 9.353, 12.988], [9.465, 2.589, 8.09], [0.504, 2.255, 7.626], [0.507, 7.793, 13.034], [1.667, 7.938, 9.613], [0.215, 10.23, 7.584], [6.202, 9.034, 11.394], [9.564, 5.928, 5.903], [3.107, 10.115, 10.626], [0.152, 10.073, 5.948], [8.745, 0.766, 16.202], [8.632, 6.446, 16.37], [8.408, 1.641, 5.654], [4.251, 2.934, 7.098], [5.741, 6.997, 7.324], [5.354, 6.114, 13.33], [5.97, 5.375, 7.245], [7.142, 5.053, 6.182], [10.348, 4.626, 17.987], [5.689, 0.572, 5.916], [8.088, 7.968, 6.779], [10.138, 7.206, 8.213], [10.414, 1.822, 10.737], [1.365, 3.47, 14.12], [6.43, 5.105, 10.251], [8.391, 1.663, 7.288], [4.49, 2.713, 10.156], [6.766, 9.087, 8.765], [2.854, 0.858, 5.961], [1.548, 0.157, 5.289], [4.211, 0.313, 5.246], [0.968, 0.948, 9.805], [0.116, 7.427, 9.723], [6.31, 6.71, 10.307], [5.39, 1.3, 10.45], [7.604, 0.875, 14.073], [5.249, 4.053, 10.708], [4.683, 4.481, 6.798], [9.554, 8.235, 12.307], [1.993, 7.074, 12.924], [2.958, 7.782, 11.8], [9.392, 2.547, 9.675], [3.076, 2.492, 6.036], [6.008, 5.275, 14.546], [10.274, 5.989, 10.472], [6.43, 4.784, 8.681], [9.862, 8.503, 10.706], [9.149, 4.119, 7.694], [9.126, 5.527, 11.561], [2.651, 0.53, 7.571], [1.869, 5.449, 12.584], [9.586, 7.378, 6.68], [9.504, 0.503, 5.255], [8.792, 3.213, 5.255], [6.974, 1.133, 5.065], [3.376, 2.19, 11.246], [6.045, 9.573, 6.41], [4.067, 0.683, 11.416], [5.433, 1.809, 6.952], [8.686, 4.574, 6.2], [0.842, 2.979, 11.461], [8.775, -0.134, 14.727], [0.962, 4.035, 12.662], [1.196, 0.878, 8.205], [7.845, 4.744, 10.971], [10.424, 8.464, 5.783], [8.643, 4.103, 19.758], [1.167, 5.936, 15.857], [1.726, 1.648, 19.972], [8.606, 5.594, 18.28], [10.465, 0.203, 21.794], [3.414, 2.982, 19.521], [5.265, 1.563, 19.981], [8.785, 6.848, 19.905], [5.184, 0.315, 18.399], [10.486, 3.11, 19.454], [10.494, 8.316, 19.532], [6.92, 8.275, 19.595], [6.965, 3.982, 23.183], [5.846, 6.305, 15.849], [5.217, 7.934, 23.548], [10.366, 0.071, 14.424], [5.217, 6.566, 22.077], [3.548, 1.647, 18.039], [3.461, 2.731, 21.597], [6.965, 5.449, 21.788], [10.469, 2.731, 21.6], [10.465, 3.98, 23.186], [3.463, 0.202, 21.792], [8.692, 0.343, 18.219], [5.212, 2.684, 23.548], [1.718, 7.93, 23.549], [3.326, 6.976, 17.924], [10.464, 5.45, 21.793], [5.279, 9.423, 19.826], [1.717, 2.683, 23.56], [1.714, -0.127, 23.61], [8.715, -0.123, 23.608], [3.582, -0.852, 18.036], [8.712, 5.128, 23.607], [6.972, 2.729, 21.6], [5.216, -0.125, 23.602], [8.71, 1.603, 19.811], [5.216, 1.316, 22.076], [6.973, 7.979, 21.594], [1.852, 0.337, 18.295], [1.714, 6.565, 22.074], [1.714, 5.127, 23.607], [8.716, 6.567, 22.075], [1.642, 5.732, 18.018], [5.13, 3.968, 15.02], [1.679, 6.839, 19.934], [5.163, 6.881, 19.949], [1.798, 4.167, 19.472], [10.465, 9.227, 23.18], [3.468, 8.183, 19.503], [6.818, 1.634, 17.874], [9.355, 3.246, 15.639], [3.467, 5.451, 21.792], [6.968, 9.23, 23.179], [10.467, 7.979, 21.593], [7.128, 4.26, 17.718], [6.933, 3.008, 19.437], [6.92, 6.964, 18.106], [1.714, 1.318, 22.084], [8.717, 1.32, 22.081], [3.464, 9.226, 23.179], [8.72, 2.685, 23.558], [10.674, 1.814, 17.919], [3.156, 4.523, 17.19], [3.464, 3.979, 23.184], [6.969, 0.201, 21.789], [5.132, 4.029, 19.459], [5.217, 5.127, 23.61], [8.719, 7.933, 23.55], [7.151, 7.927, 16.269], [3.464, 7.978, 21.592], [10.42, -0.734, 17.978], [0.425, 1.752, 15.636], [4.601, 0.111, 12.782], [4.362, 8.169, 9.576], [8.798, 8.868, 15.487], [9.912, 4.641, 12.699], [1.734, 9.389, 19.726], [2.856, 7.312, 14.248], [1.7, 0.033, 16.312], [3.018, 4.986, 15.057], [6.071, 8.875, 14.978], [9.67, 5.184, 15.038], [6.917, 9.531, 17.756], [0.555, 8.683, 16.037], [7.51, 4.693, 14.399], [8.643, 9.386, 19.676], [7.284, 2.712, 15.732], [5.105, 5.599, 17.931], [4.91, 8.308, 13.4], [7.364, 0.39, 12.014], [10.748, 7.297, 17.846]]}, "run_times": ["melt and quench of 2 cells with the learned potential PET-MAD, 64 runs (164 atoms): 2,762 to 4,802 s each on 4 vCPUs (AMD EPYC, Intel Xeon).", "r²SCAN relaxation in VASP, 128 runs (164 atoms): 996 to 7,577 s each on 16 vCPUs (AMD EPYC, Intel Xeon).", "HSE06 single point in VASP, 4 runs (164 atoms): 1,537 to 2,194 s each on 16 vCPUs (AMD EPYC, Intel Xeon)."]}